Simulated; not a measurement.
{"material": "amorphous Hf₀.₆Mg₀.₄O₁.₆ on 4H-SiC", "family": "amorphous insulators on GaN and silicon carbide", "design": {"channel": "4H-SiC", "host": "Hf", "guest": "Mg", "share": 0.4, "nitrogen": 0}, "what": "one periodic stack of amorphous Hf₀.₆Mg₀.₄O₁.₆ and 4H-SiC(0001), with two interfaces", "formula": "Hf24Mg16C120H24O76Si120", "method": "Quenched from the melt with the learned potential PET-MAD, and partly relaxed in r²SCAN with the channel's inner planes held. The barriers use this stack's line-up, HSE06 edges for the channel, and dielectric-dependent PBE0 edges for the vibrating glass. The channel is two mirrored halves, whose backs are capped with hydrogen and face each other across a gap.", "check_against_measurements": {"summary": "Barriers for holes were compared with 18 photoemission values from three groups, mostly of simple oxides on GaN. A change of insulator within one group's values was 0.63 eV off, against 1.03 eV for predicting no change, but among the metal oxides alone it was hardly better than predicting no change. Barriers for electrons failed the same check (1.6 eV off, no better than no change), and oxynitrides, the interface's own dipole and the other properties are unchecked.", "properties": {"barrier for holes": {"bar": "missed, with an error in a change of 0.63 eV, where 0.5 was allowed and predicting no change gives 1.03", "least_change_taken_as_resolved": "0.65 eV"}}, "failed": {"barrier for electrons": "an error in a change of 1.63 eV, against a bar of 0.50 and 1.60 for predicting no change"}}, "known_limit": "Against 12 measured cases on GaN and SiC, ten of this method's conduction edges were within about 0.8 eV, as often high as low. MgO's was about 3 eV too low, and that of an oxide of Al and Ti 1.5 eV too high. So a change in the barrier for electrons between insulators was no better than predicting none.", "caveats": ["By our own rule, a cell is partly crystallised if its cations' strongest Bragg peak is over half a perfect crystal's. Glassy ones have 0.15 to 0.4 of it, and some lie between.", "The hybrid's gaps of these glasses can miss those of real films by about 2 eV either way. Silica's is 9.9 eV against a measured 8.9 (Afanas'ev and Stesmans, 2000), and MgO's barriers on GaN are 2.3 eV for holes and 0.1 for electrons, against a measured 1.2 and 2.8 (Supardan and colleagues, 2019)."], "against_photoemission": "This very pair wasn't compared. In the check's HfO₂ on 4H-SiC, the insulator's conduction edge over the channel's valence edge is 0.23 eV above one group's measured value, and the barrier for holes is 0.57 eV above one group's measured value. This design may miss by another amount.", "quench_ps": 14.1, "partly_crystallised": false, "strongest_bragg_peak_of_the_cations": 0.209, "barriers_ev": {"electrons": 0.563, "holes": 2.54}, "r2scan_gap_at_one_k_point_ev": 2.989, "largest_force_left_ev_angstrom": 0.083, "structure_from_learned_potential": {"lattice_angstrom": [[9.228, 5.328, 0.0], [-9.228, 5.328, 0.0], [0.0, 0.0, 44.583]], "sites_fractional": [["Si", 0.9989, 0.4973, 0.6155], ["Si", 0.1644, 0.8283, 0.6154], ["Si", 1.0, 0.9958, 0.6136], ["Si", 0.1699, 0.3308, 0.6156], ["Si", 0.3374, 0.6677, 0.6118], ["Si", 0.3371, 0.1641, 0.6153], ["Si", 0.4997, 0.5001, 0.6171], ["Si", 0.6679, 0.8351, 0.6159], ["Si", 0.4981, 0.9984, 0.6161], ["Si", 0.6673, 0.3311, 0.6153], ["Si", 0.8296, 0.6633, 0.6149], ["Si", 0.8373, 0.1655, 0.6145], ["C", 0.1655, 0.6638, 0.6004], ["C", 0.3321, 0.9968, 0.6012], ["C", 0.1692, 0.1647, 0.6013], ["C", 0.3338, 0.4963, 0.6008], ["C", 0.5043, 0.8376, 0.6002], ["C", 0.501, 0.3332, 0.6018], ["C", 0.6642, 0.6664, 0.6017], ["C", 0.8349, 0.9989, 0.6005], ["C", 0.6674, 0.1642, 0.6017], ["C", 0.8326, 0.4975, 0.6006], ["C", 0.9988, 0.8294, 0.6008], ["C", 0.0035, 0.3325, 0.6015], ["Si", 0.1658, 0.6661, 0.5582], ["Si", 0.3331, 0.9993, 0.5585], ["Si", 0.1674, 0.1666, 0.5584], ["Si", 0.3334, 0.4987, 0.5583], ["Si", 0.5014, 0.835, 0.5582], ["Si", 0.5003, 0.3337, 0.5588], ["Si", 0.6657, 0.6665, 0.5588], ["Si", 0.8331, 0.9995, 0.5582], ["Si", 0.6665, 0.166, 0.5587], ["Si", 0.833, 0.4995, 0.5584], ["Si", 0.9998, 0.8324, 0.5583], ["Si", 0.001, 0.3336, 0.5585], ["C", 0.1667, 0.5, 0.5442], ["C", 0.3333, 0.8333, 0.5442], ["C", 0.1667, 1.0, 0.5442], ["C", 0.3333, 0.3333, 0.5442], ["C", 0.5, 0.6667, 0.5442], ["C", 0.5, 0.1667, 0.5442], ["C", 0.6667, 0.5, 0.5442], ["C", 0.8333, 0.8333, 0.5442], ["C", 0.6667, 1.0, 0.5442], ["C", 0.8333, 0.3333, 0.5442], ["C", 0.0, 0.6667, 0.5442], ["C", 0.0, 0.1667, 0.5442], ["Si", 0.1667, 0.5, 0.5017], ["Si", 0.3333, 0.8333, 0.5017], ["Si", 0.1667, 1.0, 0.5017], ["Si", 0.3333, 0.3333, 0.5017], ["Si", 0.5, 0.6667, 0.5017], ["Si", 0.5, 0.1667, 0.5017], ["Si", 0.6667, 0.5, 0.5017], ["Si", 0.8333, 0.8333, 0.5017], ["Si", 0.6667, 1.0, 0.5017], ["Si", 0.8333, 0.3333, 0.5017], ["Si", 0.0, 0.6667, 0.5017], ["Si", 0.0, 0.1667, 0.5017], ["C", 0.1667, 0.6667, 0.4876], ["C", 0.3333, 0.0, 0.4876], ["C", 0.1667, 0.1667, 0.4876], ["C", 0.3333, 0.5, 0.4876], ["C", 0.5, 0.8333, 0.4876], ["C", 0.5, 0.3333, 0.4876], ["C", 0.6667, 0.6667, 0.4876], ["C", 0.8333, 0.0, 0.4876], ["C", 0.6667, 0.1667, 0.4876], ["C", 0.8333, 0.5, 0.4876], ["C", 0.0, 0.8333, 0.4876], ["C", 0.0, 0.3333, 0.4876], ["Si", 0.1667, 0.6667, 0.4452], ["Si", 0.3333, 0.0, 0.4452], ["Si", 0.1667, 0.1667, 0.4452], ["Si", 0.3333, 0.5, 0.4452], ["Si", 0.5, 0.8333, 0.4452], ["Si", 0.5, 0.3333, 0.4452], ["Si", 0.6667, 0.6667, 0.4452], ["Si", 0.8333, 0.0, 0.4452], ["Si", 0.6667, 0.1667, 0.4452], ["Si", 0.8333, 0.5, 0.4452], ["Si", 0.0, 0.8333, 0.4452], ["Si", 0.0, 0.3333, 0.4452], ["C", 1.0, 0.5, 0.4313], ["C", 0.1667, 0.8333, 0.4313], ["C", 0.0, 0.0, 0.4313], ["C", 0.1667, 0.3333, 0.4313], ["C", 0.3333, 0.6667, 0.4313], ["C", 0.3333, 0.1667, 0.4313], ["C", 0.5, 0.5, 0.4313], ["C", 0.6667, 0.8333, 0.4313], ["C", 0.5, 1.0, 0.4313], ["C", 0.6667, 0.3333, 0.4313], ["C", 0.8333, 0.6667, 0.4313], ["C", 0.8333, 0.1667, 0.4313], ["Si", 1.0, 0.5, 0.3888], ["Si", 0.1667, 0.8333, 0.3888], ["Si", 0.0, 0.0, 0.3888], ["Si", 0.1667, 0.3333, 0.3888], ["Si", 0.3333, 0.6667, 0.3888], ["Si", 0.3333, 0.1667, 0.3888], ["Si", 0.5, 0.5, 0.3888], ["Si", 0.6667, 0.8333, 0.3888], ["Si", 0.5, 1.0, 0.3888], ["Si", 0.6667, 0.3333, 0.3888], ["Si", 0.8333, 0.6667, 0.3888], ["Si", 0.8333, 0.1667, 0.3888], ["C", 0.1667, 0.6667, 0.3746], ["C", 0.3333, 0.0, 0.3746], ["C", 0.1667, 0.1667, 0.3746], ["C", 0.3333, 0.5, 0.3746], ["C", 0.5, 0.8333, 0.3746], ["C", 0.5, 0.3333, 0.3746], ["C", 0.6667, 0.6667, 0.3746], ["C", 0.8333, 0.0, 0.3746], ["C", 0.6667, 0.1667, 0.3746], ["C", 0.8333, 0.5, 0.3746], ["C", 0.0, 0.8333, 0.3746], ["C", 0.0, 0.3333, 0.3746], ["H", 0.1667, 0.6667, 0.3506], ["H", 0.3333, 0.0, 0.3506], ["H", 0.1667, 0.1667, 0.3506], ["H", 0.3333, 0.5, 0.3506], ["H", 0.5, 0.8333, 0.3506], ["H", 0.5, 0.3333, 0.3506], ["H", 0.6667, 0.6667, 0.3506], ["H", 0.8333, 0.0, 0.3506], ["H", 0.6667, 0.1667, 0.3506], ["H", 0.8333, 0.5, 0.3506], ["H", 0.0, 0.8333, 0.3506], ["H", 0.0, 0.3333, 0.3506], ["Si", 0.9968, 0.5013, 0.999], ["Si", 0.1646, 0.8359, 0.9989], ["Si", 0.0013, 0.0027, 0.9988], ["Si", 0.1668, 0.3351, 0.9993], ["Si", 0.3329, 0.6674, 0.0001], ["Si", 0.3288, 0.165, 0.0004], ["Si", 0.4975, 0.5033, 0.0008], ["Si", 0.6636, 0.8342, 0.9996], ["Si", 0.5002, 0.0007, 0.0005], ["Si", 0.6672, 0.335, 0.0012], ["Si", 0.8339, 0.6704, 0.999], ["Si", 0.8315, 0.1692, 0.9997], ["C", 0.1647, 0.6684, 0.0126], ["C", 0.3321, 1.0, 0.0136], ["C", 0.165, 0.1668, 0.0142], ["C", 0.3318, 0.5012, 0.0147], ["C", 0.4995, 0.8343, 0.0145], ["C", 0.4978, 0.3338, 0.0134], ["C", 0.6665, 0.6692, 0.0136], ["C", 0.8327, 0.0016, 0.0127], ["C", 0.6664, 0.1682, 0.0146], ["C", 0.8324, 0.503, 0.0141], ["C", 1.0, 0.8363, 0.0138], ["C", 0.998, 0.3352, 0.0134], ["Si", 0.166, 0.6669, 0.0558], ["Si", 0.3326, 0.9996, 0.0563], ["Si", 0.1662, 0.1664, 0.0564], ["Si", 0.3329, 0.5001, 0.0566], ["Si", 0.5001, 0.8333, 0.0566], ["Si", 0.4993, 0.3333, 0.0564], ["Si", 0.6668, 0.6674, 0.0562], ["Si", 0.8334, 0.0003, 0.056], ["Si", 0.6671, 0.1669, 0.0567], ["Si", 0.8335, 0.5008, 0.0564], ["Si", 0.0002, 0.834, 0.0561], ["Si", 0.9995, 0.3338, 0.056], ["C", 0.1667, 0.5, 0.0705], ["C", 0.3333, 0.8333, 0.0705], ["C", 0.1667, 1.0, 0.0705], ["C", 0.3333, 0.3333, 0.0705], ["C", 0.5, 0.6667, 0.0705], ["C", 0.5, 0.1667, 0.0705], ["C", 0.6667, 0.5, 0.0705], ["C", 0.8333, 0.8333, 0.0705], ["C", 0.6667, 1.0, 0.0705], ["C", 0.8333, 0.3333, 0.0705], ["C", 0.0, 0.6667, 0.0705], ["C", 0.0, 0.1667, 0.0705], ["Si", 0.1667, 0.5, 0.113], ["Si", 0.3333, 0.8333, 0.113], ["Si", 0.1667, 1.0, 0.113], ["Si", 0.3333, 0.3333, 0.113], ["Si", 0.5, 0.6667, 0.113], ["Si", 0.5, 0.1667, 0.113], ["Si", 0.6667, 0.5, 0.113], ["Si", 0.8333, 0.8333, 0.113], ["Si", 0.6667, 1.0, 0.113], ["Si", 0.8333, 0.3333, 0.113], ["Si", 0.0, 0.6667, 0.113], ["Si", 0.0, 0.1667, 0.113], ["C", 0.1667, 0.6667, 0.1271], ["C", 0.3333, 0.0, 0.1271], ["C", 0.1667, 0.1667, 0.1271], ["C", 0.3333, 0.5, 0.1271], ["C", 0.5, 0.8333, 0.1271], ["C", 0.5, 0.3333, 0.1271], ["C", 0.6667, 0.6667, 0.1271], ["C", 0.8333, 0.0, 0.1271], ["C", 0.6667, 0.1667, 0.1271], ["C", 0.8333, 0.5, 0.1271], ["C", 0.0, 0.8333, 0.1271], ["C", 0.0, 0.3333, 0.1271], ["Si", 0.1667, 0.6667, 0.1694], ["Si", 0.3333, 0.0, 0.1694], ["Si", 0.1667, 0.1667, 0.1694], ["Si", 0.3333, 0.5, 0.1694], ["Si", 0.5, 0.8333, 0.1694], ["Si", 0.5, 0.3333, 0.1694], ["Si", 0.6667, 0.6667, 0.1694], ["Si", 0.8333, 0.0, 0.1694], ["Si", 0.6667, 0.1667, 0.1694], ["Si", 0.8333, 0.5, 0.1694], ["Si", 0.0, 0.8333, 0.1694], ["Si", 0.0, 0.3333, 0.1694], ["C", 1.0, 0.5, 0.1834], ["C", 0.1667, 0.8333, 0.1834], ["C", 0.0, 0.0, 0.1834], ["C", 0.1667, 0.3333, 0.1834], ["C", 0.3333, 0.6667, 0.1834], ["C", 0.3333, 0.1667, 0.1834], ["C", 0.5, 0.5, 0.1834], ["C", 0.6667, 0.8333, 0.1834], ["C", 0.5, 1.0, 0.1834], ["C", 0.6667, 0.3333, 0.1834], ["C", 0.8333, 0.6667, 0.1834], ["C", 0.8333, 0.1667, 0.1834], ["Si", 1.0, 0.5, 0.2259], ["Si", 0.1667, 0.8333, 0.2259], ["Si", 0.0, 0.0, 0.2259], ["Si", 0.1667, 0.3333, 0.2259], ["Si", 0.3333, 0.6667, 0.2259], ["Si", 0.3333, 0.1667, 0.2259], ["Si", 0.5, 0.5, 0.2259], ["Si", 0.6667, 0.8333, 0.2259], ["Si", 0.5, 1.0, 0.2259], ["Si", 0.6667, 0.3333, 0.2259], ["Si", 0.8333, 0.6667, 0.2259], ["Si", 0.8333, 0.1667, 0.2259], ["C", 0.1667, 0.6667, 0.2401], ["C", 0.3333, 0.0, 0.2401], ["C", 0.1667, 0.1667, 0.2401], ["C", 0.3333, 0.5, 0.2401], ["C", 0.5, 0.8333, 0.2401], ["C", 0.5, 0.3333, 0.2401], ["C", 0.6667, 0.6667, 0.2401], ["C", 0.8333, 0.0, 0.2401], ["C", 0.6667, 0.1667, 0.2401], ["C", 0.8333, 0.5, 0.2401], ["C", 0.0, 0.8333, 0.2401], ["C", 0.0, 0.3333, 0.2401], ["H", 0.1667, 0.6667, 0.2641], ["H", 0.3333, 0.0, 0.2641], ["H", 0.1667, 0.1667, 0.2641], ["H", 0.3333, 0.5, 0.2641], ["H", 0.5, 0.8333, 0.2641], ["H", 0.5, 0.3333, 0.2641], ["H", 0.6667, 0.6667, 0.2641], ["H", 0.8333, 0.0, 0.2641], ["H", 0.6667, 0.1667, 0.2641], ["H", 0.8333, 0.5, 0.2641], ["H", 0.0, 0.8333, 0.2641], ["H", 0.0, 0.3333, 0.2641], ["Hf", 0.6421, 0.9971, 0.9332], ["Mg", 0.8674, 0.7671, 0.8183], ["O", 0.6605, 0.8345, 0.9618], ["Mg", 0.8248, 0.3214, 0.6739], ["O", 0.3972, 0.2706, 0.7571], ["Mg", 0.0153, 0.1938, 0.9391], ["O", 0.7914, 0.32, 0.747], ["O", 0.217, 0.8598, 0.8437], ["Mg", 0.9853, 0.6574, 0.6721], ["Mg", 0.0256, 0.7511, 0.8712], ["O", 0.1372, 0.0793, 0.7752], ["O", 0.9858, 0.0869, 0.7037], ["O", 0.4967, 0.986, 0.8525], ["O", 0.1844, 0.3243, 0.654], ["O", 0.8975, 0.1068, 0.8453], ["O", 0.0393, 0.8616, 0.7414], ["Hf", 0.8201, 0.3469, 0.9327], ["O", 0.2444, 0.6145, 0.6982], ["O", 0.9846, 0.4758, 0.855], ["O", 0.8223, 0.9938, 0.9127], ["Hf", 0.8283, 0.4622, 0.8255], ["O", 0.332, 0.0021, 0.9055], ["O", 0.6439, 0.3481, 0.8535], ["O", 0.4971, 0.342, 0.9048], ["Mg", 0.8207, 0.8212, 0.9366], ["O", 0.3087, 0.6576, 0.8603], ["O", 0.1352, 0.1499, 0.9048], ["O", 0.6614, 0.1693, 0.911], ["O", 0.6455, 0.3748, 0.7954], ["O", 0.3459, 0.9011, 0.711], ["Hf", 0.6659, 0.5221, 0.8855], ["O", 0.61, 0.0091, 0.7876], ["Mg", 0.3129, 0.3267, 0.8854], ["Mg", 0.9975, 0.6728, 0.9372], ["Hf", 0.2828, 0.7141, 0.736], ["O", 0.9789, 0.5013, 0.962], ["O", 0.6663, 0.3329, 0.9642], ["O", 0.307, 0.4924, 0.9091], ["O", 0.3519, 0.1708, 0.8578], ["O", 0.141, 0.3457, 0.7434], ["Hf", 0.4712, 0.1244, 0.6895], ["O", 0.5134, 0.0021, 0.9644], ["O", 0.1583, 0.8134, 0.6523], ["O", 0.003, 0.9983, 0.6507], ["O", 0.1632, 0.4274, 0.7998], ["Mg", 0.9518, 0.007, 0.7461], ["O", 0.4966, 0.5042, 0.9637], ["Hf", 0.4245, 0.91, 0.8101], ["O", 0.996, 0.8566, 0.9078], ["Mg", 0.6651, 0.4973, 0.6753], ["O", 0.8447, 0.6835, 0.9627], ["O", 0.6892, 0.5847, 0.7525], ["O", 0.4496, 0.7267, 0.8078], ["O", 0.9844, 0.4897, 0.6523], ["Mg", 0.792, 0.0349, 0.8064], ["O", 0.4793, 0.9958, 0.6534], ["O", 0.8604, 0.567, 0.7069], ["Hf", 0.9202, 0.6553, 0.7479], ["Mg", 0.3174, 0.7984, 0.6718], ["Hf", 0.2098, 0.0407, 0.8278], ["O", 0.3259, 0.1599, 0.9628], ["O", 0.9076, 0.6323, 0.7955], ["Mg", 0.5129, 0.1743, 0.8827], ["O", 0.3822, 0.0884, 0.8015], ["O", 0.4831, 0.4829, 0.8532], ["O", 0.5636, 0.3346, 0.7039], ["O", 0.7638, 0.8379, 0.7943], ["O", 0.0063, 0.0073, 0.9613], ["O", 0.2593, 0.2557, 0.8185], ["O", 0.8866, 0.1393, 0.7669], ["O", 0.8486, 0.1706, 0.6516], ["O", 0.8223, 0.5109, 0.9106], ["Hf", 0.7861, 0.0073, 0.6835], ["O", 0.451, 0.4861, 0.7946], ["Hf", 0.4817, 0.3267, 0.8235], ["O", 0.7249, 0.9352, 0.7268], ["O", 0.0693, 0.5834, 0.7512], ["Hf", 0.6902, 0.0912, 0.7456], ["Hf", 0.6108, 0.3557, 0.7481], ["O", 0.6495, 0.6667, 0.9106], ["Hf", 0.4618, 0.6357, 0.9336], ["O", 0.9817, 0.3312, 0.9125], ["Hf", 0.9935, 0.3733, 0.7661], ["Hf", 0.1567, 0.1416, 0.6769], ["Hf", 0.9576, 0.0281, 0.8793], ["Hf", 0.3454, 0.8443, 0.881], ["O", 0.2919, 0.8571, 0.7715], ["O", 0.1377, 0.6914, 0.9005], ["O", 0.5108, 0.1243, 0.7407], ["Mg", 0.4974, 0.3342, 0.9475], ["O", 0.8232, 0.6548, 0.6513], ["O", 0.2726, 0.1008, 0.708], ["O", 0.1654, 0.33, 0.9639], ["O", 0.6915, 0.1319, 0.6981], ["O", 0.6813, 0.8559, 0.6528], ["Mg", 0.3258, 0.5217, 0.6721], ["Hf", 0.3364, 0.5297, 0.8306], ["Hf", 0.1838, 0.0065, 0.9318], ["O", 0.6638, 0.3247, 0.6525], ["O", 0.879, 0.3253, 0.8054], ["Hf", 0.1317, 0.4991, 0.8885], ["O", 0.4477, 0.6884, 0.746], ["O", 0.1784, 0.3748, 0.86], ["Mg", 0.0082, 0.3143, 0.8349], ["O", 0.1564, 0.8444, 0.9614], ["O", 0.4862, 0.8255, 0.911], ["O", 0.3377, 0.157, 0.653], ["O", 0.345, 0.6681, 0.964], ["O", 0.496, 0.5016, 0.6542], ["Hf", 0.5807, 0.6814, 0.7744], ["O", 0.8251, 0.1694, 0.9617], ["Hf", 0.281, 0.0276, 0.7516], ["O", 0.0039, 0.9217, 0.8461], ["O", 0.8247, 0.6337, 0.8529], ["O", 0.3569, 0.6774, 0.6473], ["Hf", 0.2462, 0.3051, 0.7745]]}, "structure_after_r2scan": {"lattice_angstrom": [[9.228, 5.328, 0.0], [-9.228, 5.328, 0.0], [0.0, 0.0, 44.583]], "sites_fractional": [["Si", 0.9986, 0.497, 0.6153], ["Si", 0.1641, 0.8282, 0.6153], ["Si", 0.9991, 0.9955, 0.6137], ["Si", 0.169, 0.3307, 0.6154], ["Si", 0.3366, 0.6673, 0.612], ["Si", 0.3366, 0.1638, 0.615], ["Si", 0.4993, 0.5, 0.6168], ["Si", 0.6674, 0.8346, 0.6158], ["Si", 0.4976, 0.9981, 0.6159], ["Si", 0.6666, 0.3303, 0.6151], ["Si", 0.8296, 0.663, 0.6149], ["Si", 0.8367, 0.165, 0.6143], ["C", 0.1655, 0.6637, 0.6004], ["C", 0.3318, 0.9967, 0.601], ["C", 0.1684, 0.1644, 0.6013], ["C", 0.3332, 0.4965, 0.6008], ["C", 0.5034, 0.8366, 0.6003], ["C", 0.5007, 0.333, 0.6017], ["C", 0.6645, 0.6662, 0.6016], ["C", 0.8344, 0.9985, 0.6005], ["C", 0.6671, 0.1639, 0.6016], ["C", 0.8321, 0.4972, 0.6006], ["C", 0.9986, 0.8296, 0.6009], ["C", 0.0028, 0.3321, 0.6013], ["Si", 0.1657, 0.666, 0.5583], ["Si", 0.3329, 0.9991, 0.5585], ["Si", 0.1672, 0.1665, 0.5584], ["Si", 0.3332, 0.4987, 0.5583], ["Si", 0.5014, 0.8349, 0.5582], ["Si", 0.5002, 0.3337, 0.5588], ["Si", 0.6658, 0.6665, 0.5588], ["Si", 0.833, 0.9994, 0.5582], ["Si", 0.6664, 0.1658, 0.5587], ["Si", 0.833, 0.4994, 0.5584], ["Si", 0.9997, 0.8323, 0.5584], ["Si", 0.001, 0.3335, 0.5585], ["C", 0.1667, 0.5, 0.5442], ["C", 0.3333, 0.8333, 0.5442], ["C", 0.1667, 1.0, 0.5442], ["C", 0.3333, 0.3333, 0.5442], ["C", 0.5, 0.6667, 0.5442], ["C", 0.5, 0.1667, 0.5442], ["C", 0.6667, 0.5, 0.5442], ["C", 0.8333, 0.8333, 0.5442], ["C", 0.6667, 1.0, 0.5442], ["C", 0.8333, 0.3333, 0.5442], ["C", 0.0, 0.6667, 0.5442], ["C", 0.0, 0.1667, 0.5442], ["Si", 0.1667, 0.5, 0.5017], ["Si", 0.3333, 0.8333, 0.5017], ["Si", 0.1667, 1.0, 0.5017], ["Si", 0.3333, 0.3333, 0.5017], ["Si", 0.5, 0.6667, 0.5017], ["Si", 0.5, 0.1667, 0.5017], ["Si", 0.6667, 0.5, 0.5017], ["Si", 0.8333, 0.8333, 0.5017], ["Si", 0.6667, 1.0, 0.5017], ["Si", 0.8333, 0.3333, 0.5017], ["Si", 0.0, 0.6667, 0.5017], ["Si", 0.0, 0.1667, 0.5017], ["C", 0.1667, 0.6667, 0.4876], ["C", 0.3333, 0.0, 0.4876], ["C", 0.1667, 0.1667, 0.4876], ["C", 0.3333, 0.5, 0.4876], ["C", 0.5, 0.8333, 0.4876], ["C", 0.5, 0.3333, 0.4876], ["C", 0.6667, 0.6667, 0.4876], ["C", 0.8333, 0.0, 0.4876], ["C", 0.6667, 0.1667, 0.4876], ["C", 0.8333, 0.5, 0.4876], ["C", 0.0, 0.8333, 0.4876], ["C", 0.0, 0.3333, 0.4876], ["Si", 0.1667, 0.6667, 0.4452], ["Si", 0.3333, 0.0, 0.4452], ["Si", 0.1667, 0.1667, 0.4452], ["Si", 0.3333, 0.5, 0.4452], ["Si", 0.5, 0.8333, 0.4452], ["Si", 0.5, 0.3333, 0.4452], ["Si", 0.6667, 0.6667, 0.4452], ["Si", 0.8333, 0.0, 0.4452], ["Si", 0.6667, 0.1667, 0.4452], ["Si", 0.8333, 0.5, 0.4452], ["Si", 0.0, 0.8333, 0.4452], ["Si", 0.0, 0.3333, 0.4452], ["C", 1.0, 0.5, 0.4313], ["C", 0.1667, 0.8333, 0.4313], ["C", 0.0, 0.0, 0.4313], ["C", 0.1667, 0.3333, 0.4313], ["C", 0.3333, 0.6667, 0.4313], ["C", 0.3333, 0.1667, 0.4313], ["C", 0.5, 0.5, 0.4313], ["C", 0.6667, 0.8333, 0.4313], ["C", 0.5, 1.0, 0.4313], ["C", 0.6667, 0.3333, 0.4313], ["C", 0.8333, 0.6667, 0.4313], ["C", 0.8333, 0.1667, 0.4313], ["Si", 1.0, 0.5, 0.3888], ["Si", 0.1667, 0.8333, 0.3888], ["Si", 0.0, 0.0, 0.3888], ["Si", 0.1667, 0.3333, 0.3888], ["Si", 0.3333, 0.6667, 0.3888], ["Si", 0.3333, 0.1667, 0.3888], ["Si", 0.5, 0.5, 0.3888], ["Si", 0.6667, 0.8333, 0.3888], ["Si", 0.5, 1.0, 0.3888], ["Si", 0.6667, 0.3333, 0.3888], ["Si", 0.8333, 0.6667, 0.3888], ["Si", 0.8333, 0.1667, 0.3888], ["C", 0.1667, 0.6667, 0.3746], ["C", 0.3333, 0.0, 0.3746], ["C", 0.1667, 0.1667, 0.3746], ["C", 0.3333, 0.5, 0.3746], ["C", 0.5, 0.8333, 0.3746], ["C", 0.5, 0.3333, 0.3746], ["C", 0.6667, 0.6667, 0.3746], ["C", 0.8333, 0.0, 0.3746], ["C", 0.6667, 0.1667, 0.3746], ["C", 0.8333, 0.5, 0.3746], ["C", 0.0, 0.8333, 0.3746], ["C", 0.0, 0.3333, 0.3746], ["H", 0.1667, 0.6667, 0.3506], ["H", 0.3333, 0.0, 0.3506], ["H", 0.1667, 0.1667, 0.3506], ["H", 0.3333, 0.5, 0.3506], ["H", 0.5, 0.8333, 0.3506], ["H", 0.5, 0.3333, 0.3506], ["H", 0.6667, 0.6667, 0.3506], ["H", 0.8333, 0.0, 0.3506], ["H", 0.6667, 0.1667, 0.3506], ["H", 0.8333, 0.5, 0.3506], ["H", 0.0, 0.8333, 0.3506], ["H", 0.0, 0.3333, 0.3506], ["Si", 0.9971, 0.5012, 0.999], ["Si", 0.1649, 0.8357, 0.9989], ["Si", 0.0016, 0.0026, 0.9989], ["Si", 0.167, 0.335, 0.9992], ["Si", 0.3335, 0.6675, 0.9999], ["Si", 0.3291, 0.165, 0.0003], ["Si", 0.4979, 0.5036, 0.0007], ["Si", 0.6641, 0.8342, 0.9996], ["Si", 0.5006, 0.0006, 0.0005], ["Si", 0.6677, 0.335, 0.001], ["Si", 0.8342, 0.6703, 0.999], ["Si", 0.8321, 0.1693, 0.9998], ["C", 0.1653, 0.6683, 0.0124], ["C", 0.3326, 0.0, 0.0134], ["C", 0.1656, 0.167, 0.0141], ["C", 0.3321, 0.5012, 0.0145], ["C", 0.4996, 0.8342, 0.0144], ["C", 0.4982, 0.334, 0.0132], ["C", 0.6668, 0.6691, 0.0135], ["C", 0.8331, 0.0016, 0.0126], ["C", 0.6667, 0.1682, 0.0145], ["C", 0.8327, 0.5029, 0.014], ["C", 0.0002, 0.8362, 0.0137], ["C", 0.9987, 0.3353, 0.0133], ["Si", 0.1661, 0.6668, 0.0558], ["Si", 0.3327, 0.9995, 0.0562], ["Si", 0.1662, 0.1663, 0.0563], ["Si", 0.3329, 0.5, 0.0564], ["Si", 0.5001, 0.8332, 0.0565], ["Si", 0.4993, 0.3333, 0.0563], ["Si", 0.6668, 0.6673, 0.0562], ["Si", 0.8334, 0.0002, 0.0559], ["Si", 0.6671, 0.1669, 0.0566], ["Si", 0.8335, 0.5007, 0.0563], ["Si", 0.0002, 0.834, 0.0561], ["Si", 0.9996, 0.3337, 0.056], ["C", 0.1667, 0.5, 0.0705], ["C", 0.3333, 0.8333, 0.0705], ["C", 0.1667, 1.0, 0.0705], ["C", 0.3333, 0.3333, 0.0705], ["C", 0.5, 0.6667, 0.0705], ["C", 0.5, 0.1667, 0.0705], ["C", 0.6667, 0.5, 0.0705], ["C", 0.8333, 0.8333, 0.0705], ["C", 0.6667, 1.0, 0.0705], ["C", 0.8333, 0.3333, 0.0705], ["C", 0.0, 0.6667, 0.0705], ["C", 0.0, 0.1667, 0.0705], ["Si", 0.1667, 0.5, 0.113], ["Si", 0.3333, 0.8333, 0.113], ["Si", 0.1667, 1.0, 0.113], ["Si", 0.3333, 0.3333, 0.113], ["Si", 0.5, 0.6667, 0.113], ["Si", 0.5, 0.1667, 0.113], ["Si", 0.6667, 0.5, 0.113], ["Si", 0.8333, 0.8333, 0.113], ["Si", 0.6667, 1.0, 0.113], ["Si", 0.8333, 0.3333, 0.113], ["Si", 0.0, 0.6667, 0.113], ["Si", 0.0, 0.1667, 0.113], ["C", 0.1667, 0.6667, 0.1271], ["C", 0.3333, 0.0, 0.1271], ["C", 0.1667, 0.1667, 0.1271], ["C", 0.3333, 0.5, 0.1271], ["C", 0.5, 0.8333, 0.1271], ["C", 0.5, 0.3333, 0.1271], ["C", 0.6667, 0.6667, 0.1271], ["C", 0.8333, 0.0, 0.1271], ["C", 0.6667, 0.1667, 0.1271], ["C", 0.8333, 0.5, 0.1271], ["C", 0.0, 0.8333, 0.1271], ["C", 0.0, 0.3333, 0.1271], ["Si", 0.1667, 0.6667, 0.1694], ["Si", 0.3333, 0.0, 0.1694], ["Si", 0.1667, 0.1667, 0.1694], ["Si", 0.3333, 0.5, 0.1694], ["Si", 0.5, 0.8333, 0.1694], ["Si", 0.5, 0.3333, 0.1694], ["Si", 0.6667, 0.6667, 0.1694], ["Si", 0.8333, 0.0, 0.1694], ["Si", 0.6667, 0.1667, 0.1694], ["Si", 0.8333, 0.5, 0.1694], ["Si", 0.0, 0.8333, 0.1694], ["Si", 0.0, 0.3333, 0.1694], ["C", 1.0, 0.5, 0.1834], ["C", 0.1667, 0.8333, 0.1834], ["C", 0.0, 0.0, 0.1834], ["C", 0.1667, 0.3333, 0.1834], ["C", 0.3333, 0.6667, 0.1834], ["C", 0.3333, 0.1667, 0.1834], ["C", 0.5, 0.5, 0.1834], ["C", 0.6667, 0.8333, 0.1834], ["C", 0.5, 1.0, 0.1834], ["C", 0.6667, 0.3333, 0.1834], ["C", 0.8333, 0.6667, 0.1834], ["C", 0.8333, 0.1667, 0.1834], ["Si", 1.0, 0.5, 0.2259], ["Si", 0.1667, 0.8333, 0.2259], ["Si", 0.0, 0.0, 0.2259], ["Si", 0.1667, 0.3333, 0.2259], ["Si", 0.3333, 0.6667, 0.2259], ["Si", 0.3333, 0.1667, 0.2259], ["Si", 0.5, 0.5, 0.2259], ["Si", 0.6667, 0.8333, 0.2259], ["Si", 0.5, 1.0, 0.2259], ["Si", 0.6667, 0.3333, 0.2259], ["Si", 0.8333, 0.6667, 0.2259], ["Si", 0.8333, 0.1667, 0.2259], ["C", 0.1667, 0.6667, 0.2401], ["C", 0.3333, 0.0, 0.2401], ["C", 0.1667, 0.1667, 0.2401], ["C", 0.3333, 0.5, 0.2401], ["C", 0.5, 0.8333, 0.2401], ["C", 0.5, 0.3333, 0.2401], ["C", 0.6667, 0.6667, 0.2401], ["C", 0.8333, 0.0, 0.2401], ["C", 0.6667, 0.1667, 0.2401], ["C", 0.8333, 0.5, 0.2401], ["C", 0.0, 0.8333, 0.2401], ["C", 0.0, 0.3333, 0.2401], ["H", 0.1667, 0.6667, 0.2641], ["H", 0.3333, 0.0, 0.2641], ["H", 0.1667, 0.1667, 0.2641], ["H", 0.3333, 0.5, 0.2641], ["H", 0.5, 0.8333, 0.2641], ["H", 0.5, 0.3333, 0.2641], ["H", 0.6667, 0.6667, 0.2641], ["H", 0.8333, 0.0, 0.2641], ["H", 0.6667, 0.1667, 0.2641], ["H", 0.8333, 0.5, 0.2641], ["H", 0.0, 0.8333, 0.2641], ["H", 0.0, 0.3333, 0.2641], ["Hf", 0.6438, 0.9986, 0.9335], ["Mg", 0.8693, 0.7682, 0.8183], ["O", 0.6614, 0.8348, 0.9616], ["Mg", 0.8266, 0.3217, 0.6735], ["O", 0.4025, 0.2718, 0.757], ["Mg", 0.0153, 0.1931, 0.939], ["O", 0.7959, 0.3212, 0.7467], ["O", 0.2212, 0.8609, 0.843], ["Mg", 0.9862, 0.6565, 0.672], ["Mg", 0.0296, 0.754, 0.8708], ["O", 0.1406, 0.0803, 0.7744], ["O", 0.9894, 0.0895, 0.7038], ["O", 0.5007, 0.9865, 0.8523], ["O", 0.1835, 0.324, 0.6538], ["O", 0.9021, 0.1069, 0.845], ["O", 0.0439, 0.8615, 0.7406], ["Hf", 0.8215, 0.3477, 0.9328], ["O", 0.2418, 0.6156, 0.6981], ["O", 0.9882, 0.4762, 0.8548], ["O", 0.8266, 0.997, 0.9128], ["Hf", 0.832, 0.4634, 0.8255], ["O", 0.3325, 0.0021, 0.9052], ["O", 0.6466, 0.3486, 0.8531], ["O", 0.5002, 0.3433, 0.9047], ["Mg", 0.8233, 0.8229, 0.9368], ["O", 0.3116, 0.6596, 0.8595], ["O", 0.1381, 0.1507, 0.9046], ["O", 0.663, 0.1702, 0.911], ["O", 0.6512, 0.3778, 0.795], ["O", 0.3464, 0.9019, 0.7111], ["Hf", 0.6679, 0.5232, 0.8854], ["O", 0.6129, 0.0104, 0.7872], ["Mg", 0.3165, 0.3284, 0.8852], ["Mg", 0.9976, 0.6727, 0.9372], ["Hf", 0.2861, 0.7151, 0.7359], ["O", 0.9795, 0.5011, 0.962], ["O", 0.6671, 0.3328, 0.964], ["O", 0.3121, 0.496, 0.9086], ["O", 0.3546, 0.172, 0.8575], ["O", 0.1461, 0.3482, 0.7429], ["Hf", 0.4743, 0.1283, 0.6886], ["O", 0.5144, 0.0019, 0.9642], ["O", 0.158, 0.814, 0.6521], ["O", 0.0007, 0.9992, 0.6509], ["O", 0.1663, 0.4258, 0.7996], ["Mg", 0.9547, 0.0075, 0.7458], ["O", 0.498, 0.505, 0.9634], ["Hf", 0.4279, 0.9102, 0.8099], ["O", 0.9976, 0.8568, 0.9077], ["Mg", 0.6637, 0.4974, 0.6746], ["O", 0.8452, 0.6836, 0.9626], ["O", 0.6929, 0.5863, 0.7523], ["O", 0.454, 0.7274, 0.8072], ["O", 0.9845, 0.4894, 0.652], ["Mg", 0.7954, 0.0362, 0.806], ["O", 0.4798, 0.9964, 0.6532], ["O", 0.8634, 0.5666, 0.7072], ["Hf", 0.9245, 0.6565, 0.748], ["Mg", 0.3177, 0.8006, 0.6718], ["Hf", 0.2141, 0.0418, 0.8275], ["O", 0.3266, 0.16, 0.9626], ["O", 0.9116, 0.6346, 0.7955], ["Mg", 0.515, 0.1747, 0.8826], ["O", 0.3875, 0.0901, 0.8014], ["O", 0.4871, 0.484, 0.8528], ["O", 0.5654, 0.3374, 0.7036], ["O", 0.7672, 0.8393, 0.7938], ["O", 0.007, 0.007, 0.9612], ["O", 0.2634, 0.2567, 0.818], ["O", 0.8904, 0.14, 0.7665], ["O", 0.8489, 0.1699, 0.6514], ["O", 0.8235, 0.5105, 0.9103], ["Hf", 0.7897, 0.0074, 0.6829], ["O", 0.4558, 0.4879, 0.7941], ["Hf", 0.4857, 0.3264, 0.8229], ["O", 0.7268, 0.9351, 0.7263], ["O", 0.0732, 0.5842, 0.7515], ["Hf", 0.694, 0.0922, 0.7451], ["Hf", 0.6159, 0.3578, 0.7477], ["O", 0.653, 0.6687, 0.9102], ["Hf", 0.4651, 0.6377, 0.9337], ["O", 0.9845, 0.3338, 0.9124], ["Hf", 0.9977, 0.3738, 0.7659], ["Hf", 0.1576, 0.1422, 0.6765], ["Hf", 0.9608, 0.0286, 0.8795], ["Hf", 0.3495, 0.8457, 0.881], ["O", 0.296, 0.8584, 0.7713], ["O", 0.1407, 0.6926, 0.9], ["O", 0.5152, 0.1265, 0.7401], ["Mg", 0.4983, 0.3344, 0.9475], ["O", 0.8239, 0.6535, 0.6512], ["O", 0.2767, 0.1041, 0.7077], ["O", 0.1651, 0.3288, 0.9637], ["O", 0.6946, 0.1328, 0.6979], ["O", 0.6805, 0.8556, 0.6528], ["Mg", 0.324, 0.5216, 0.6722], ["Hf", 0.3402, 0.5302, 0.8303], ["Hf", 0.1852, 0.0064, 0.9322], ["O", 0.6635, 0.3234, 0.6524], ["O", 0.8836, 0.3275, 0.8051], ["Hf", 0.1349, 0.5003, 0.8883], ["O", 0.4522, 0.6895, 0.745], ["O", 0.1822, 0.3761, 0.8596], ["Mg", 0.0113, 0.315, 0.8347], ["O", 0.1571, 0.8442, 0.9613], ["O", 0.4896, 0.8269, 0.9106], ["O", 0.337, 0.1571, 0.6526], ["O", 0.3466, 0.6681, 0.9637], ["O", 0.4949, 0.5014, 0.6539], ["Hf", 0.5839, 0.6833, 0.7739], ["O", 0.8257, 0.1698, 0.9616], ["Hf", 0.2865, 0.0292, 0.7509], ["O", 0.0084, 0.9231, 0.8459], ["O", 0.8275, 0.6348, 0.8527], ["O", 0.3548, 0.677, 0.6475], ["Hf", 0.2506, 0.3057, 0.7741]]}, "definitions": "The barrier for holes is the channel's valence edge less the insulator's, and that for electrons is the insulator's conduction edge less the channel's. By our own rule, the glass's valence edge passes over one filled level for every 20 anions, which in oxides usually puts it 0.2 to 0.7 eV under the highest, and with nitrogen can put it further. Its conduction edge passes over up to as many empty levels that are spread over fewer than ten atoms.", "run_times": ["r²SCAN and HSE06 on the channel's crystal (8 atoms): 8 s on 16 vCPUs (Intel Xeon).", "melt, quench and vibrations of the glass with PET-MAD, 6 runs (104 atoms): 1,534 to 2,556 s each on 4 vCPUs (AMD EPYC).", "r²SCAN relaxation of the glass in the DFT code, 6 runs (104 atoms): 89 to 651 s each on 16 vCPUs (AMD EPYC, Intel Xeon).", "levels of the glass in the DFT code, once with HSE06 and twice with dielectric-dependent PBE0, 6 runs (104 atoms): 507 to 1,567 s each on 16 vCPUs (AMD EPYC, Intel Xeon).", "melt and quench of the insulator on the channel with PET-MAD, 10 runs (284 atoms): 724 to 2,176 s each on 16 vCPUs (AMD EPYC, Intel Xeon).", "r²SCAN relaxation of the stack in the DFT code, 10 runs (380 atoms): 258 to 568 s each on 16 vCPUs (AMD EPYC, Intel Xeon)."]}